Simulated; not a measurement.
{"material": "amorphous Zr₆₀Hf₂₅Al₁₅ oxide", "family": "amorphous high-κ oxides", "design": {"base": "Zr", "second": "Al", "second_percent": 15, "third": "Hf", "third_percent": 25, "fourth": null, "fourth_percent": 0, "nitrogen": 0}, "nominal_atomic_percent": {"Al": 5.13, "Hf": 8.55, "O": 65.81, "Zr": 20.51}, "method": "One cell of this glass, which learned potentials quenched from the melt and DFT then relaxed. One cell's values scatter about the glass's. Springs kept the hot anions from pairing. So fast a quench leaves more disorder than a real glass has, and the composition may really crystallise or unmix. VASP then calculated the cells in r²SCAN+rVV10 at one k-point, without spin. A cell counts as relaxed if no force is over 0.15 eV/Å. A learned potential proposes how the ions follow a strain or a field, and directions in which it slides are pinned. That can leave one cell's modulus a fifth too high. The moduli are Voigt's averages, an upper bound. Neighbours are counted within 1.32 times the cation's usual distance to its three nearest anions, and their means are over the cations. The mean bond length averages each kind of bond's median. The formation energy is from the elements' crystals and molecules, whose runs had their own cutoff and k-meshes, with no correction. The electrons' responses are plain r²SCAN's. The spectrum is of independent electrons on a finer mesh, with the empty bands raised by HSE06's shift. Tauc's line is fitted where α is 30,000 to 200,000 per cm, and no gap is given where it ends well below the cells' lowest transitions. The index is at 633 nm, from ε∞ in a finite field, with that spectrum's dispersion.", "check_against_measurements": {"summary": "Against measurements on dense films and bulk glasses of oxides and oxynitrides, this method's mean error, and its root-mean-square error in a change, were: density 1% low and 5% (45 cases); Young's modulus 18% low and 21% (29 cases); index 1% high and 3% (34 cases); dielectric constant κ 3% low and 37% (76 cases); Tauc gap 13% low and 23% (31 cases, and 1 with no value). Over amorphous materials of all sorts, they were 1% high and 2% for 50 bond lengths, and 1% high and 13% for 53 coordination numbers. No formation energy or thermal conductivity was compared.", "properties": {"density": {"bar": "met", "least_change_taken_as_resolved": "12%"}, "Young's modulus": {"bar": "missed, with an error in a change of 21% (23% among films), against a bar of 11% and 64% for predicting no change", "least_change_taken_as_resolved": "26%"}, "refractive index": {"bar": "missed, with an error in a change of 4.1% among films, against a bar of 3.5% and 19% for predicting no change", "least_change_taken_as_resolved": "7%"}, "dielectric constant κ": {"bar": "missed, with an error in a change of 37% (45% among films), against a bar of 15% and 90% for predicting no change", "least_change_taken_as_resolved": "57%"}, "Tauc gap": {"bar": "missed, with an error in a change of 23%, against a bar of 9% and 39% for predicting no change", "least_change_taken_as_resolved": "26%"}, "mean bond length": {"bar": "missed, with an error in a change of 2.7% among films, against a bar of 2% and 22% for predicting no change", "least_change_taken_as_resolved": "4%"}, "mean coordination number": {"bar": "missed, with an error in a change of 13% (15% among films), against a bar of 10% and 69% for predicting no change", "least_change_taken_as_resolved": "17%"}}}, "known_limit": "In the comparison with measurements, five of nine films with much La or Zr had a calculated κ of 1.6 to 1.8 times the measured one, though two of LaLuO₃ had a third too little. So a rise in κ that comes from adding either may not be real.", "atoms_in_the_cell": {"Al": 4, "Hf": 9, "O": 66, "Zr": 21}, "density_g_per_cm3": 6.191, "youngs_modulus_gpa": 155.651, "mean_coordination": 6.176, "mean_bond_length_angstrom": 2.093, "formation_energy_ev_per_atom": -3.632, "static_dielectric_constant": 17.742, "refractive_index": 2.093, "tauc_gap_ev": 5.366, "bulk_modulus_gpa": 137.348, "shear_modulus_gpa": 59.358, "electronic_dielectric_constant": 4.243, "hse06_gap_between_levels_at_gamma_ev": 5.424, "failures": [], "structure_from_the_learned_potential": {"cubic_cell_side_angstrom": 10.791, "positions_angstrom": {"Al": [[1.562, 1.101, 1.024], [3.354, 5.984, 9.425], [5.042, 7.878, 0.251], [2.697, 7.116, 2.208]], "Hf": [[2.673, 9.455, 10.591], [7.424, 9.791, 1.864], [7.954, 7.748, 9.7], [8.512, 5.112, 1.749], [3.502, 9.808, 6.522], [7.234, 2.098, 2.112], [4.803, 0.818, 4.089], [4.934, 0.907, 0.07], [8.396, 4.565, 7.668]], "O": [[1.694, 5.462, 9.618], [9.403, 1.955, 4.976], [8.14, 0.583, 7.01], [4.245, 7.955, 6.682], [9.962, 7.835, 8.954], [7.819, 6.391, 8.179], [6.267, 8.143, 1.583], [2.052, 4.721, 5.806], [0.86, 8.464, 10.594], [5.768, 6.184, 5.335], [1.206, 6.608, 7.364], [0.425, 2.412, 1.396], [0.076, 10.264, 7.955], [3.437, 7.551, 10.183], [2.618, 8.827, 1.862], [5.985, 7.345, 9.621], [7.012, 0.561, 0.35], [7.623, 9.055, 3.874], [8.163, 9.697, 9.095], [7.853, 6.378, 3.333], [3.891, 5.754, 7.746], [10.178, 5.492, 3.326], [10.17, 4.275, 6.677], [8.455, 2.854, 8.686], [0.124, 8.272, 3.422], [3.196, 0.547, 1.059], [8.618, 0.639, 2.529], [0.751, 2.771, 9.286], [6.3, 2.34, 3.991], [1.213, 0.243, 10.292], [1.347, 6.292, 1.475], [2.68, 3.253, 7.794], [8.853, 6.549, 0.289], [7.875, 4.291, 5.654], [5.4, 2.559, 1.212], [2.888, 10.005, 8.532], [9.725, 6.839, 5.898], [2.986, 0.953, 6.631], [4.766, 9.656, 10.707], [6.517, 5.341, 1.513], [4.298, 6.612, 1.59], [4.395, 4.649, 10.034], [8.084, 3.319, 0.654], [9.485, 9.39, 5.756], [6.224, 4.483, 7.55], [3.455, 10.043, 4.414], [8.668, 3.383, 3.007], [8.857, 9.118, 0.637], [5.466, 10.675, 5.804], [0.686, 3.154, 3.965], [0.537, 0.245, 4.648], [10.37, 4.663, 0.785], [9.483, 1.011, 10.156], [3.283, 2.028, 3.928], [6.859, 8.385, 6.915], [5.87, 1.724, 9.02], [10.003, 4.943, 9.088], [5.056, 4.742, 3.427], [1.743, 8.722, 5.965], [4.535, 3.046, 6.176], [0.749, 2.032, 6.796], [2.839, 7.034, 3.967], [0.804, 0.042, 2.217], [3.549, 1.838, 9.611], [2.806, 3.982, 1.812], [5.841, 0.241, 2.494]], "Zr": [[9.281, 7.653, 4.195], [0.145, 6.48, 10.501], [4.628, 3.316, 8.344], [2.433, 2.705, 5.58], [9.848, 3.08, 10.271], [2.728, 6.675, 5.983], [4.641, 4.403, 1.294], [10.728, 8.194, 7.053], [1.966, 1.241, 8.46], [5.872, 6.603, 3.145], [7.724, 0.916, 9.069], [5.915, 4.032, 5.169], [10.2, 9.859, 9.986], [10.389, 1.411, 3.216], [7.34, 9.848, 5.867], [5.822, 6.667, 7.379], [10.155, 0.632, 6.311], [9.674, 4.076, 4.74], [1.001, 4.462, 7.882], [1.649, 9.528, 3.601], [0.96, 4.368, 2.249]]}}, "structure_relaxed_by_dft": {"cubic_cell_side_angstrom": 10.792, "positions_angstrom": {"Al": [[1.552, 1.101, 1.021], [3.349, 5.984, 9.426], [5.043, 7.881, 0.251], [2.705, 7.12, 2.205]], "Hf": [[2.669, 9.459, 10.586], [7.423, 9.799, 1.866], [7.956, 7.753, 9.712], [8.51, 5.115, 1.753], [3.507, 9.813, 6.527], [7.237, 2.102, 2.118], [4.803, 0.828, 4.106], [4.932, 0.908, 0.071], [8.395, 4.573, 7.677]], "O": [[1.687, 5.471, 9.609], [9.405, 1.953, 4.981], [8.15, 0.565, 7.013], [4.252, 7.965, 6.701], [9.962, 7.828, 8.962], [7.819, 6.402, 8.181], [6.278, 8.141, 1.575], [2.06, 4.727, 5.802], [0.862, 8.468, 10.59], [5.732, 6.189, 5.333], [1.209, 6.605, 7.354], [0.433, 2.419, 1.4], [0.079, 10.254, 7.953], [3.435, 7.552, 10.186], [2.624, 8.832, 1.861], [5.98, 7.352, 9.613], [7.012, 0.556, 0.36], [7.635, 9.055, 3.862], [8.162, 9.692, 9.092], [7.848, 6.374, 3.339], [3.884, 5.754, 7.751], [10.175, 5.497, 3.329], [10.167, 4.26, 6.687], [8.458, 2.848, 8.682], [0.142, 8.261, 3.435], [3.191, 0.561, 1.049], [8.621, 0.642, 2.53], [0.75, 2.771, 9.288], [6.295, 2.345, 3.994], [1.21, 0.24, 10.296], [1.346, 6.303, 1.478], [2.674, 3.253, 7.793], [8.854, 6.551, 0.3], [7.872, 4.309, 5.656], [5.406, 2.553, 1.213], [2.891, 10.001, 8.531], [9.723, 6.824, 5.907], [2.981, 0.956, 6.626], [4.767, 9.657, 10.72], [6.522, 5.341, 1.507], [4.303, 6.616, 1.578], [4.379, 4.642, 10.031], [8.086, 3.319, 0.651], [9.493, 9.378, 5.744], [6.227, 4.488, 7.551], [3.456, 10.053, 4.413], [8.673, 3.383, 3.008], [8.848, 9.111, 0.625], [5.464, 10.666, 5.814], [0.684, 3.162, 3.97], [0.548, 0.253, 4.649], [10.369, 4.664, 0.789], [9.484, 1.012, 10.167], [3.273, 2.024, 3.929], [6.87, 8.379, 6.897], [5.875, 1.728, 9.03], [9.993, 4.944, 9.095], [5.074, 4.739, 3.414], [1.758, 8.717, 5.959], [4.534, 3.037, 6.173], [0.741, 2.03, 6.797], [2.871, 7.033, 3.959], [0.793, 0.043, 2.209], [3.553, 1.824, 9.594], [2.818, 4.023, 1.839], [5.846, 0.238, 2.512]], "Zr": [[9.289, 7.637, 4.196], [0.139, 6.482, 10.508], [4.624, 3.312, 8.339], [2.407, 2.705, 5.574], [9.848, 3.083, 10.274], [2.751, 6.677, 5.977], [4.658, 4.403, 1.289], [10.738, 8.183, 7.054], [1.962, 1.237, 8.457], [5.865, 6.614, 3.148], [7.726, 0.917, 9.076], [5.911, 4.044, 5.174], [10.201, 9.86, 9.989], [10.387, 1.417, 3.213], [7.345, 9.849, 5.851], [5.825, 6.679, 7.392], [10.156, 0.62, 6.309], [9.669, 4.075, 4.751], [0.996, 4.461, 7.882], [1.651, 9.537, 3.601], [0.965, 4.38, 2.255]]}}, "run_times": ["melt and quench on the learned potential PET-MAD-S 1.6 (with VASP's single points, to correct its pressure), 6 runs (97 to 100 atoms): 5,636 to 7,141 s each on 4 vCPUs (AMD EPYC, Intel Xeon).", "r²SCAN+rVV10 relaxation in VASP, 6 runs (97 to 100 atoms): 301 to 1,081 s each on 16 vCPUs (AMD EPYC).", "r²SCAN response to a field in VASP, 4 runs (99 to 100 atoms): 889 to 1,999 s each on 16 vCPUs (AMD EPYC, Intel Xeon).", "r²SCAN+rVV10 force constants in VASP, 4 runs (99 to 100 atoms): 461 to 961 s each on 16 vCPUs (AMD EPYC, Intel Xeon).", "r²SCAN+rVV10 elastic constants in VASP, 6 runs (97 to 100 atoms): 634 to 1,203 s each on 16 vCPUs (AMD EPYC, Intel Xeon).", "HSE06 levels in VASP, 4 runs (99 to 100 atoms): 193 to 372 s each on 16 vCPUs (AMD EPYC, Intel Xeon).", "r²SCAN optical spectrum in VASP, 4 runs (99 to 100 atoms): 485 to 941 s each on 16 vCPUs (AMD EPYC, Intel Xeon)."]}